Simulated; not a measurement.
{"formula": "MgGa2O4", "space_group": "P4_122", "property": "point defect", "of": {"defect": "F on O's site", "site": ["O", "8d", 0.0106, 0.2579, 0.751]}, "method": {"name": "r²SCAN supercell at one k-point, searched from several starting structures in PBEsol, corrected for its size, and set against HSE06's band edges", "program": "VASP 6.6.1, with our DFT code for the band edges and the permittivity, and pydefect 0.10.1 for the correction"}, "notes": ["Charges from +1 to −1 were calculated, in a supercell of 112 atoms whose images lie 11.7 Å apart. There, at one mean-value k-point, away from Γ, VASP relaxed twelve defect structures with PBEsol, and then, with r²SCAN, the best at each charge that the defect held. A relaxation stops, often at its first step in the second functional, once it is predicted to gain under 4 meV more in the first or 8 meV in the second, and that gain is counted. One that runs out of steps may have up to 50 meV left. The size correction (after Kumagai and Oba) uses a static permittivity of 9.5 to 9.6 by axis. Of two sites it is on the one that is lowest at a charge of +1, by 0.20 eV in PBEsol. Its other charges were started only there, and on another site its levels may differ.", "The remaining notes are on the crystal's structure and ground state.", "The gap in r²SCAN is typically 20 to 30% too narrow, by our tests."], "caution": "Some of these results are doubtful; see the notes after them.", "structure": {"cell": {"a": 5.849, "c": 8.264}, "sites": [["Mg", "4a", 0, 0.2448, 0], ["Ga", "4b", 0.5, 0.2427, 0], ["Ga", "4c", 0.2533, 0.2533, 0.375], ["O", "8d", 0.0106, 0.2579, 0.751], ["O", "8d", 0.258, 0.4865, 0.9899]], "relaxed_in": "r²SCAN", "starting_structure": "a calculated one from the Open Quantum Materials Database"}, "values": {"host_band_gap_eV": 4.76, "stable_charges": [1, 0], "further_charges_may_be_stable": true, "transition_levels": [{"charges": "+1/0", "above_valence_band_eV": null, "below_conduction_band_eV": null}], "formation_energy_with_fermi_level_at_valence_band_top_eV": {"+1": -2.69, "0": null}, "formation_energy_with_fermi_level_in_mid_gap_eV": -0.32, "growth_for_these_energies": {"favours_the_defect": "most", "chemical_potentials_from_elements_at_0_K_eV": {"F": -4.28, "O": -3.36}, "in_equilibrium_with": ["solid MgF₂ from the Materials Project", "solid GaO from our own calculations"]}, "unpaired_electrons": {"+1": 0, "0": 1}}, "ground_state": {"method": "r²SCAN", "program": "our DFT code", "energy_above_hull_meV_per_atom": 0, "magnetic_order": "none"}, "notes_on_the_results": {"notes": ["Aligned by the mean electrostatic potential, HSE06's valence-band top lies 0.81 eV below r²SCAN's, and its conduction-band bottom 0.29 eV above r²SCAN's, whose gap is 3.66 eV with the supercell's settings. Unless it is said below, a deep level stays put while those edges move, so its depth changes by that edge's shift.", "It isn't known whether the defect can turn negative.", "At a charge of +1, it has 2 Ga at 2.02 to 2.23 Å and 2 Mg at 2.12 to 2.16 Å, where O had 2 Ga at 1.86 to 1.96 Å and 2 Mg at 2.05 Å. At a charge of 0 the defect has the localised electron. 43% of its orbital is on one Ga, with 28% in all on three O and 7% on one F nearby. The Ga's 3 bonds to O, of 1.83 Å, lengthen by 0.10 Å, and its bond to F, of 2.02 Å, lengthens by 0.28 Å.", "The following capture's numbers are only for information, and aren't settled, since the energy of one of its two charges isn't. At a charge of 0 the defect can capture a hole from the valence-band top, which frees 4.50 eV. The atoms then move, by 2.1 amu^½ Å in mass-weighted distance, and give 1.42 eV to phonons, so the emission peaks at 3.08 eV. Of that relaxation, 0.33 eV is the correction for the cell's size, mostly for the ions' polarisation beyond it. The motion and its forces are only those within the cell. By the forces that set off that motion, the phonons' mean energy is 66 meV, and so the Huang–Rhys factor is 22. That makes the band 0.72 eV wide at half its height in the cold, and 0.78 eV at 300 K. The two states' parabolas cross 1.7 eV up, which is the classical barrier to capture without light. Any error in HSE06's gap passes into these energies.", "At a charge of −1 the extra electrons spread widely from each of the search's usual starting structures that settled in PBEsol, whose conduction band lies too low. So four distorted starting structures were relaxed again at a k-point where that band lies 0.81 eV higher. The lowest structure that kept those electrons localised was relaxed in r²SCAN at the usual k-point, and kept them there too.", "At a charge of 0 the electron is loosely trapped. In our tests such ones came out up to 1.1 eV deeper than in HSE06, so that charge's energy and levels aren't settled.", "These numbers aren't settled, and are only for information. With the Fermi level at the valence-band top, the formation energy came out at 1.81 eV at a charge of 0. A localised carrier's energy is from an orbital of the distorted cell without it, and moves with its band edge from r²SCAN to HSE06. Counted from the valence-band top, the runs put the level (+1/0) at 4.50 eV.", "With the Fermi level at the valence-band top, the formation energy is 8.16 eV at a charge of −1. By these runs that charge is never stable, and in a larger cell the defect may not keep it.", "F₂ and O₂ are taken as no richer than at 1000 K and 1 bar, and all else is at 0 K. With the Fermi level less than 2.69 eV above the valence-band top its energy is below zero, so it would form until it had pushed the Fermi level back.", "Only the nearest neighbours are listed, so longer bonds may be left out. HSE06 often makes so wide a gap too narrow, by a few tenths of an eV or, in the widest, by over 2 eV, so levels may lie further from one edge or both than is given, and one just inside the true gap may be missed. The edges' error also passes into the formation energies of charged states, and of those with a shallow or localised carrier."], "on_the_method": {"known_error": "Twenty donors' levels were 0.15 eV from measured ones on average, but the seven deeper than 0.1 eV were 0.4 off and the worst 1.4; formation energies were 0.5 eV off for Schottky and Frenkel pairs, nearly all in halides, and a like calculation of neutral oxygen vacancies was 0.8 eV off."}}, "run_times": {"this_property": ["Our DFT code, r²SCAN single point (28 atoms, 36 k-points): 18 s on 4 vCPUs (AMD EPYC).", "Our DFT code, HSE06 single point (28 atoms, 32 k-points): 75 s on 16 vCPUs (AMD EPYC).", "Our DFT code, r²SCAN single point with band energies (28 atoms, 64 k-points, bands at 4 k-points): 19 s on 4 vCPUs (Intel Xeon).", "Our DFT code, r²SCAN DFPT Γ-point phonons, permittivity and Born charges with their ground state (28 atoms, 36 k-points, further k-points of its own for the field's response): 76 s on 16 vCPUs (AMD EPYC).", "pydefect, finite-size charge corrections, 15 runs: 2 to 3 s each on 4 vCPUs (AMD EPYC), summing to 43 s.", "Its runs, timed or not, include those on the perfect crystal, and any on an element, but not those behind its hull of competing phases."]}}